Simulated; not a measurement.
{"formula": "Os", "space_group": "P6_3/mmc", "property": "sound speeds, the Debye temperature, and rough estimates of the thermal conductivity", "method": {"name": "Christoffel's equation for sound, starting from the crystal as relaxed in revPBE+D3", "program": "dft", "run_in": "revPBE+D3", "by_quantity": ["Debye temperature, longitudinal speed of sound, transverse speed of sound: revPBE+D3, from the elastic constants"], "in_general": "The elastic constants, from strained cells in the ground state's own method, give the speeds and the Debye temperature. Cahill's model gives the conductivity of a glass, and Slack's formula a rough one for the crystal, with no scattering calculated and the anharmonicity guessed from Poisson's ratio. In our test on 51 measured crystals, with r²SCAN's elastic constants, Slack's was typically off by a factor of 2.6, either way. The ground state's own program gives the stresses. Our own scripts fit the elastic constants to them, and apply the published formulas."}, "values": {"longitudinal_sound_speed_of_a_polycrystal_in_km/s": 5.98, "shear_sound_speed_of_a_polycrystal_in_km/s": 3.56, "Debye_mean_of_the_sound_speeds_in_km/s": 3.94, "highest_sound_speed_in_any_direction_in_km/s": 6.28, "lowest_sound_speed_in_any_direction_in_km/s": 3.5, "acoustic_impedance_of_a_polycrystal_in_MRayl": 136.0, "Debye_temperature_from_the_elastic_constants_in_K": 488, "least_lattice_thermal_conductivity_at_300_K_by_Cahill's_model_in_W/(m_K)": 1.08, "lattice_thermal_conductivity_at_300_K_by_Slack's_formula_in_W/(m_K)": null}, "structure": {"cell": {"a": 2.728, "c": 4.312}, "sites": [["Os", "2c", "1/3", "2/3", 0.25]], "relaxed_in": "revPBE+D3", "starting_structure": "a measured one from the Crystallography Open Database"}, "notes_on_the_results": {"notes": ["Sound, from the elastic constants by the DFT code's revPBE+D3: in a polycrystal 5.98 km/s lengthwise and 3.56 in shear, from a bulk modulus of 430 GPa, a shear modulus of 288 GPa and a density of 22.73 g/cm³. Its acoustic impedance is 136.0 MRayl.", "The three waves' speeds in km/s are 5.93, 3.52 and 3.50 along a; 6.28, 3.50 and 3.50 along c. Over all directions they range from 3.50 to 6.28.", "Debye temperature: 488 K, from a mean speed of 3.94 km/s, which is over the single crystal's directions and weights the slowest waves most.", "Cahill's model gives 1.08 W/(m K) at 300 K for the conductivity that its lattice would have as a glass, which is roughly the least that it could have.", "In revPBE+D3 it is a metal, whose electrons carry and scatter heat, so Slack's estimate is left out."]}, "run_times": {"this_calculation": ["revPBE+D3 relaxation in a fixed cell for the elastic constants, 2 runs (2 atoms, 17,100 k-points, 1 step): 7 to 8 s each on 4 vCPUs (Intel Xeon).", "revPBE+D3 relaxation in a fixed cell for the elastic constants, 2 runs (2 atoms, 17,100 k-points, 3 steps): 38 to 39 s each on 16 vCPUs (Intel Xeon).", "Together these used 22 vCPU-minutes."]}}